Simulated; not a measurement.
{"formula": "BaMnSbF", "space_group": "P4/nmm", "property": "surface energy and band edges", "of": {"face": "(1 0 0)", "termination": "BaMnSbF, with BaMnSbF at 2.23 Å beneath it as cut"}, "method": {"name": "r²SCAN+rVV10 on a slab, with HSE06 for the band edges that are marked so", "program": "dft", "known_error": "Magnets with a gap are untested, and on ten faces of other crystals ionisation energies were on average 0.8 eV too low in r²SCAN and 0.4 eV off in HSE06, and up to 1.7 and 1.1 too low."}, "notes": ["The slab was started in the crystal's magnetic order, and no other was tried at the face.", "The band edges are the crystal's own, and leave out the face's states in the gap.", "The moments are sizes, for each element's outermost atoms, however deep those lie. Each is within a sphere whose radius is about 0.4 of its atom's shortest bond, so a change in that bond at the face changes the value by that alone.", "The cut breaks 9.2 Ba–Sb (3.64 Å), 4.6 Ba–F (2.65 Å) and 4.6 Mn–Sb (2.75 Å) bonds per nm², besides 4.6 Mn–Mn (3.15 Å) contacts, for the two new faces together.", "The slab's atoms weren't shaken in DFT, so any distortion that orders the orbitals at the face may have been missed. In our tests with a U on six faces whose ions have a choice of orbitals, shaking lowered two surface energies, by 12 and 23%.", "The slab is bare and stoichiometric. A learned potential (PET-OMat) chose its cut and starting positions, from which r²SCAN+rVV10 relaxed it, with its middle held. A reconstruction may have been missed.", "The remaining notes are on the crystal's structure and ground state.", "Without a U, the gap in r²SCAN+rVV10 of a compound with moments on an open d shell can be several times too narrow.", "With spin–orbit coupling a gap in r²SCAN+rVV10 is usually too narrow, so it needn't be nearer the real one than the gap without.", "r²SCAN+rVV10 can choose the wrong magnetic order, or give one to a crystal that really has none."], "caution": "Some of these results are doubtful; see the notes after them.", "values": {"surface_energy_J_per_m2": 0.88, "ionisation_energy_eV": 3.57, "electron_affinity_eV": 2.49, "ionisation_energy_hse06_eV": 3.83, "electron_affinity_hse06_eV": 2.29, "gap_at_face_eV": 0.86, "filled_surface_states_above_valence_top_eV": 0.22, "tensile_surface_stress_averaged_over_directions_N_per_m": -0.1, "outer_atoms_move_out_from_slab_middle_A": {"Ba": -0.14, "Mn": -0.36, "Sb": 0.1, "F": -0.07}, "moment_within_spheres_of_topmost_atoms_μB": {"Mn": 4.16}, "their_moment_within_spheres_in_the_crystal_μB": {"Mn": 4.17}}, "structure": {"origin_choice": 2, "cell": {"a": 4.459, "c": 9.727}, "sites": [["Ba", "2c", 0.25, 0.25, 0.3535], ["Mn", "2a", 0.75, 0.25, 0], ["Sb", "2c", 0.25, 0.25, 0.8338], ["F", "2b", 0.75, 0.25, 0.5]], "relaxed_in": "r²SCAN+rVV10", "starting_structure": "a calculated one from the Materials Project", "slab": {"atoms": 40, "thickness_A": 22.3, "surface_cell": {"a": 4.46, "b": 9.73, "gamma": 90.0}}}, "ground_state": {"method": "r²SCAN+rVV10", "program": "dft", "energy_above_hull_meV_per_atom": 0, "magnetic_order": "antiferromagnetic"}, "notes_on_the_results": {"notes": ["The values leave out spin–orbit coupling, which takes the crystal's gap from 1.08 to 0.98 eV, and can move both band edges.", "Another cut of this face, which the learned potential puts about as low or lower, wasn't calculated to the end or failed a check."]}, "run_times": {"this_property": ["The learned potential PET-OMat, first guess at the structure, which DFT may not use (8 atoms): 10 s on 4 vCPUs (AMD EPYC).", "The learned potential PET-OMat, screening and relaxations of candidate slabs, 4 runs (at most 96 atoms): from 35 s (1 face) to 3.5 min (12 faces) on 16 vCPUs, summing to 5.3 min.", "r²SCAN+rVV10 single point, 18 runs (spin-polarised): from 18 s (24 atoms, 6 k-points, cell with vacuum) to 6.9 min (24 atoms, 169 k-points, cell with vacuum) on 16 vCPUs (AMD EPYC), summing to 25 min.", "r²SCAN+rVV10 single point, 7 runs (8 atoms, spin-polarised): from 12 s (75 k-points) to 34 s (189 k-points) on 4 vCPUs (AMD EPYC), summing to 2.7 min.", "r²SCAN+rVV10 relaxation in a fixed cell, 8 runs (spin-polarised, cell with vacuum): from 44 s (24 atoms, 8 k-points, 6 steps) to 96 s (48 atoms, 8 k-points, 4 steps) on 16 vCPUs (AMD EPYC), summing to 9.4 min.", "r²SCAN+rVV10 single point with band energies, 4 runs (bands at 21 k-points, spin-polarised, cell with vacuum): from 2.1 min (40 atoms, 10 k-points) to 4.1 min (48 atoms, 21 k-points) on 16 vCPUs (AMD EPYC), summing to 11 min.", "r²SCAN+rVV10 single point with band energies (8 atoms, 75 k-points, bands at 1 k-point, spin-polarised): 11 s on 4 vCPUs (AMD EPYC).", "HSE06 single point with band energies (8 atoms, 75 k-points, bands at 1 k-point, spin-polarised): 32 s on 16 vCPUs (AMD EPYC).", "PBEsol+U single point (8 atoms, 16 k-points, spin-polarised): 7 s on 4 vCPUs (AMD EPYC).", "HSE06 single point, 5 runs (spin-polarised): from 28 s (8 atoms, 75 k-points) to 5.0 min (32 atoms, 8 k-points, cell with vacuum) on 16 vCPUs (AMD EPYC), summing to 13 min.", "Together these used 17 vCPU-hours.", "These runs were for 6 cuts of its faces together."]}}